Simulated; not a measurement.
{"film": "hydrogenated amorphous silicon carbonitride (SiCN:H) with 21% H", "guest": "Fe", "charge": "0", "method": "Plane-wave PAW DFT in our DFT code, at Γ, in fixed periodic cells with one added atom of the guest. Many starts were proposed by a learned potential, and r²SCAN found every structure here, with a cutoff of 330 eV, coarse grids and a held total spin. Energies are single points at those structures, with a free spin and the program's search for lower electronic states, in r²SCAN, r²SCAN+rVV10 and PBEsol at 570 eV, and in HSE06 and DD-PBE0 at 510 eV. (The cutoffs are smooth, and the program's warnings quote their upper ends, 10% higher.) Another method may prefer another site, spin or path than r²SCAN's. DD-PBE0 is PBE0 with 1/ε∞ of exact exchange, here 0.23. A full shell with a wide gap was tested for a magnetic state only in r²SCAN. There is no spin–orbit coupling, and no thermal or zero-point term. A cell's highest filled and lowest empty Kohn–Sham levels are given where they lie at the guest, shifted for its images, which can put them outside the gap.", "cells": "The film is modelled by 5 periodic cells, with no surface, which were chosen from 12 for a low energy and a wide gap. Each was built from chosen groups, with no dangling bond, by Wooten, Winer and Weaire's bond switching on our own rough springs, at a chosen 2.35 g/cm³, so its chemistry is assumed, and a deposited film has more defects. The learned potential PET-MAD-S 1.6 then relaxed each, with or without a brief anneal, and kept whichever of 60 or more local disturbances lowered it, and r²SCAN+rVV10 relaxed it to zero stress. This record uses 2 of them. Once relaxed, the first has one twofold N.", "check_against_measurements": "This film and charge haven't been checked. In the method's main check, which it missed, singly charged ions' barriers in SiO₂ and As₂Se₃ were about a quarter too low. Six looser comparisons were from 56% too low to 31% too high, and four disputed or doubtful measurements were missed by factors of 2 to 9.", "known_errors": "Cells' barriers scatter by a median 21% of their mean. A missed chain leaves a barrier too high, and a missed site too low. Searched twice as hard from another seed, 11 barriers under 2.8 eV moved by a mean of 7% (37% at worst). Higher ones are usually too high: 11 moved by a mean of 12% (39% at worst), mostly downwards. The RPA, at r²SCAN's structures, differed from 113 full shells' barriers by a mean of 4%, and VASP's r²SCAN from 14 barriers by 1%. In cells four times as large, 9 barriers at charge +1 moved by a mean of 1.4%, and 3 other saddles weren't found again. Real films have rarer and deeper traps, and other defects, than a few small cells do.", "film_alone": {"atoms_in_a_cell": {"Si": 46, "N": 32, "C": 26, "H": 28}, "density_g_per_cm3": 2.51, "r²SCAN_permittivity_at_Γ_as_a_median_of_three_cells": {"static": 7.48, "optical": 4.29}, "gap_at_Γ_eV": {"r²SCAN": 3.16, "r²SCAN+rVV10": 3.14, "PBEsol": 2.68, "HSE06": 3.91, "DD-PBE0": 4.5}, "flaws_summed_over_these_cells": {"N with 2 bonds": 1, "C with 5 bonds": 1, "Si with 5 bonds": 1, "N with 4 bonds": 1}}, "definitions": "A cell's barrier is the highest top on the lowest chain of hops found that takes the guest from its lowest site to a site at least 10 Å away, and counts from the lowest site. The search, in r²SCAN, pulled the guest from the low sites in many directions, ran elastic bands between some of them, converged the saddles that mattered, and relaxed to both sides of each. The other methods were run only at the first site and r²SCAN's one or two highest tops, so they can miss their own highest. It's that atom's own barrier, with no field and no other defect. The charge is the whole cell's, and the barrier has no correction for its images. The film's strain energy is that of its atoms as they stand, with the guest taken away, over the untouched film. Its lasting change compares the last site with the first, each emptied and relaxed. Two of the film's atoms count as bonded up to 0.33 Å over their covalent radii's sum, unless both are Si, Ge, B or P and they share two or more N, O or C neighbours. A bond is listed as broken or made only if their distance also changes by over 0.5 Å, and a metal's contacts with metals, Si or Ge aren't listed.", "this_charge's_mean_energy_over_the_stablest_at_mid-gap_eV": {"r²SCAN": 0.0, "HSE06": 0.0}, "mean_barrier_eV": {"r²SCAN+rVV10": 3.9, "PBEsol": 3.65, "HSE06": 3.78, "DD-PBE0": 3.8}, "methods_spread_percent_of_r²SCAN's": 7, "methods_agree_on_the_cells'_order": true, "rates": {"about": "log₁₀ of the rate a second of such a move, from each method's mean barrier, with an assumed prefactor of 10¹³ a second, no field, and the film and the charge unchanged. An error of 0.2 eV is 1.5 powers of ten at 400 °C.", "100 °C": {"r²SCAN": -39.8, "r²SCAN+rVV10": -39.7, "PBEsol": -36.3, "HSE06": -38.1, "DD-PBE0": -38.3, "r²SCAN's_slowest_and_fastest_cells": [-45.6, -34.0]}, "400 °C": {"r²SCAN": -16.3, "r²SCAN+rVV10": -16.2, "PBEsol": -14.3, "HSE06": -15.3, "DD-PBE0": -15.5, "r²SCAN's_slowest_and_fastest_cells": [-19.5, -13.0]}}, "by_cell": {"cell 1": {"search": "6 paths that a learned potential proposed, 662 pulls (239 of them drawing together atoms of the film that had lost a bond) and 11 bands met 243 sites and 50 converged saddles, in 26,541 force calls, of which the last 7,752 gained little or nothing.", "barrier_eV": {"r²SCAN": 3.48, "r²SCAN+rVV10": 3.48, "PBEsol": 3.18, "HSE06": 3.15, "DD-PBE0": 3.17}, "r²SCAN": {"lowest_site": {"film's_bonds_changed": {"broken": {"Si–C": 3, "Si–N": 5}, "made": {"Si–N": 3, "Si–C": 2}}, "neighbours_Å": "N 1.69, N 1.85, Si 2.27, Si 2.27", "guest's_Bader_charge_e": 0.54, "cell's_moment_μB": 2.0, "guest's_Hirshfeld_moment_μB": 1.91, "highest_filled_level": {"over_the_film's_valence_edge_eV": 0.86, "share_on_the_guest": 0.8}, "lowest_empty_level": {"over_the_film's_valence_edge_eV": 2.87, "share_on_the_guest": 0.25}, "film's_strain_energy_eV": 3.05, "atoms_within_3.6_Å_of_the_guest_xyz": "N -0.09 0.39 -1.64; N 0.31 -0.75 1.66; Si -2.03 1.00 0.17; Si 1.32 1.70 0.72; Si -1.14 1.50 -2.34; Si 0.31 0.31 3.02; Si 0.13 -2.37 2.16; H -0.98 -1.69 -2.57; C -1.85 2.51 -0.95; C 0.53 2.08 2.46; H 1.99 -1.73 -2.10; N 3.02 1.22 0.88; H 3.34 0.68 0.08; H 1.41 -0.44 -3.09; H -0.01 -3.32 1.03; H -1.81 -3.01 0.47; C 1.35 3.26 -0.32; C -2.45 1.81 1.83"}, "highest_top": {"distance_from_the_lowest_site_Å": 2.3, "film's_bonds_changed_since_then": {"broken": {"Si–N": 2, "Si–C": 1}, "made": {"Si–C": 1, "Si–N": 3}}, "neighbours_Å": "N 1.87, N 2.11, C 2.15, Si 2.16, Si 2.34, N 2.41", "guest's_Bader_charge_e": 0.49, "cell's_moment_μB": 2.0, "guest's_Hirshfeld_moment_μB": 2.06, "highest_filled_level": {"over_the_film's_valence_edge_eV": 1.41, "share_on_the_guest": 0.66}, "lowest_empty_level": {"over_the_film's_valence_edge_eV": 2.73, "share_on_the_guest": 0.55}, "film's_strain_energy_eV": 1.16, "atoms_within_3.6_Å_of_the_guest_xyz": "N -1.54 -1.02 0.30; N 1.16 0.26 -1.74; C 0.47 1.85 0.99; Si 0.53 0.26 2.07; Si 1.57 1.65 -0.54; N -1.24 0.95 -1.83; Si -2.31 -0.11 -0.92; H 0.27 -2.01 -1.85; Si -1.44 2.37 0.71; H 2.39 -0.92 1.44; Si -0.16 0.33 -2.94; N 2.11 -0.42 2.27; C -2.85 1.50 -0.15; Si -2.47 -1.22 1.70; H -0.58 -1.03 -3.31; H 0.92 -3.30 -0.88; N 1.19 2.94 -1.63; Si -2.09 2.44 -1.61"}, "hops": [{"top_eV": 3.48, "neighbours_at_the_top_Å": "N 1.87, N 2.11, C 2.15, Si 2.16, Si 2.34, N 2.41", "next_site_eV": 2.96, "neighbours_there_Å": "N 1.86, N 2.13, Si 2.17", "guest_moves_Å": 1.1, "film's_largest_move_Å": 1.3, "lesser_sites_passed": 5}, {"top_eV": 3.32, "neighbours_at_the_top_Å": "N 1.87, N 2.17, H 2.22, Si 2.29", "next_site_eV": 2.31, "neighbours_there_Å": "N 2.09, N 2.10, Si 2.31, N 2.51", "guest_moves_Å": 3.4, "film's_largest_move_Å": 1.8, "lesser_sites_passed": 3}, {"top_eV": 2.75, "neighbours_at_the_top_Å": "N 2.08, Si 2.26", "next_site_eV": 2.05, "neighbours_there_Å": "N 1.95, N 1.96, C 2.05, H 2.12, Si 2.36", "guest_moves_Å": 3.5, "film's_largest_move_Å": 2.2, "lesser_sites_passed": 5}, {"top_eV": 2.87, "neighbours_at_the_top_Å": "H 1.58, N 1.96, C 2.05, Si 2.16", "next_site_eV": 2.42, "neighbours_there_Å": "H 1.60, N 1.98, N 2.23, C 2.24", "guest_moves_Å": 3.0, "film's_largest_move_Å": 1.9, "lesser_sites_passed": 3}, {"top_eV": 2.93, "neighbours_at_the_top_Å": "H 1.56, N 1.93, Si 2.12, C 2.32, C 2.48", "next_site_eV": 2.37, "neighbours_there_Å": "H 1.62, C 1.96, N 2.15, Si 2.35", "guest_moves_Å": 0.7, "film's_largest_move_Å": 3.2, "lesser_sites_passed": 1}, {"top_eV": 3.19, "neighbours_at_the_top_Å": "H 1.58, N 2.04, H 2.11, C 2.50, Si 2.79", "next_site_eV": 3.06, "neighbours_there_Å": "H 1.60, H 1.94, N 2.15, C 2.30, Si 2.49, Si 2.57, Si 2.65", "guest_moves_Å": 2.0, "film's_largest_move_Å": 0.6}], "film's_bonds_changed_at_the_end": {"broken": {"Si–N": 2, "Si–C": 1, "Si–H": 1}, "made": {"Si–C": 1, "Si–N": 5}}, "lasting_change_in_the_film_eV": -0.55}}, "cell 2": {"search": "8 paths that a learned potential proposed, 352 pulls (101 of them drawing together atoms of the film that had lost a bond) and 16 bands met 180 sites and 34 converged saddles, in 16,930 force calls, of which the last 7,693 gained little or nothing.", "barrier_eV": {"r²SCAN+rVV10": 4.32, "PBEsol": 4.12, "HSE06": 4.41, "DD-PBE0": 4.42}, "r²SCAN": {"lowest_site": {"film's_bonds_changed": {"broken": {"Si–N": 2, "Si–C": 1}}, "neighbours_Å": "H 1.77, N 1.99, N 2.01, Si 2.22, Si 2.32, C 2.34", "guest's_Bader_charge_e": 0.35, "cell's_moment_μB": 0, "highest_filled_level": {"over_the_film's_valence_edge_eV": 0.58, "share_on_the_guest": 0.74}, "lowest_empty_level": {"over_the_film's_valence_edge_eV": 2.53, "share_on_the_guest": 0.45}, "film's_strain_energy_eV": 2.32, "atoms_within_3.6_Å_of_the_guest_xyz": "H -0.45 1.67 -0.36; N -1.05 -0.34 -1.65; N 0.25 -1.99 0.05; Si -1.01 -0.38 1.94; Si 2.28 0.39 -0.11; C 1.79 -0.21 1.49; Si -0.75 1.30 -1.89; Si 1.11 -1.91 1.63; N 2.41 -0.91 -1.26; N 0.93 1.29 -2.55; Si -1.49 -2.60 0.23; N -2.35 -1.45 1.24; Si 1.47 -2.39 -1.17; Si 1.60 -0.39 -2.73; H -1.84 2.29 1.40; Si -1.11 -1.86 -2.51; H -2.90 1.68 0.14; H 0.42 1.43 3.07; C -0.13 -1.80 2.89"}, "highest_top": {"distance_from_the_lowest_site_Å": 10.0, "film's_bonds_changed_since_then": {"broken": {"Si–C": 2}, "made": {"Si–N": 3, "Si–C": 1}}, "neighbours_Å": "H 1.69, C 1.75, Si 2.18, N 2.30, Si 2.33", "guest's_Bader_charge_e": -0.02, "cell's_moment_μB": 2.0, "guest's_Hirshfeld_moment_μB": 1.65, "highest_filled_level": {"over_the_film's_valence_edge_eV": 1.42, "share_on_the_guest": 0.29}, "lowest_empty_level": {"over_the_film's_valence_edge_eV": 2.39, "share_on_the_guest": 0.36}, "film's_strain_energy_eV": 5.29, "atoms_within_3.6_Å_of_the_guest_xyz": "H -0.26 1.61 0.44; C -1.08 -0.95 -0.99; Si 0.85 -1.15 1.64; N -0.40 -0.11 2.26; H -1.24 -0.54 1.88; Si 2.21 0.54 -0.47; Si 0.32 -0.69 -2.23; H -1.94 1.41 1.05; C 2.47 -0.41 1.38; Si 0.68 2.81 0.53; Si -2.36 -1.85 0.09; C 1.95 0.29 -2.36; N 2.18 2.31 -0.21; H 0.08 2.46 -2.28; H -2.57 0.11 -2.36; C -2.25 1.91 1.97"}, "hops": [{"top_eV": 1.86, "neighbours_at_the_top_Å": "H 1.63, H 1.77, N 2.02, H 2.04, Si 2.27", "next_site_eV": 1.89, "neighbours_there_Å": "H 1.79, N 1.96, H 1.98, C 2.09, Si 2.11, H 2.14", "guest_moves_Å": 2.3, "film's_largest_move_Å": 1.1}, {"top_eV": 2.8, "neighbours_at_the_top_Å": "C 2.08, N 2.09, Si 2.19, Si 2.22, C 2.50", "next_site_eV": 2.88, "neighbours_there_Å": "C 1.97, C 2.04, N 2.12, Si 2.14, Si 2.20, Si 2.47", "guest_moves_Å": 4.0, "film's_largest_move_Å": 0.9, "lesser_sites_passed": 3}, {"top_eV": 3.39, "neighbours_at_the_top_Å": "H 1.50, C 1.99, Si 2.18, Si 2.28", "next_site_eV": 2.6, "neighbours_there_Å": "H 1.57, H 1.60, Si 2.28, Si 2.37, N 2.51", "guest_moves_Å": 2.8, "film's_largest_move_Å": 0.8, "lesser_sites_passed": 3}, {"top_eV": 3.26, "neighbours_at_the_top_Å": "H 1.59, H 1.77, N 2.04, Si 2.35, C 2.48, Si 2.63, Si 2.78", "next_site_eV": 2.89, "neighbours_there_Å": "H 1.87, N 2.03, C 2.08, Si 2.14, Si 2.35", "guest_moves_Å": 1.7, "film's_largest_move_Å": 1.0, "lesser_sites_passed": 1}, {"top_eV": 3.04, "neighbours_at_the_top_Å": "H 1.85, C 1.88, N 2.10, Si 2.15, Si 2.26, Si 2.61", "next_site_eV": 2.91, "neighbours_there_Å": "C 1.77, Si 2.10, Si 2.21, H 2.23, C 2.44, Si 2.79", "guest_moves_Å": 1.1, "film's_largest_move_Å": 0.5}, {"neighbours_at_the_top_Å": "H 1.69, C 1.75, Si 2.18, N 2.30, Si 2.33", "next_site_eV": 4.07, "neighbours_there_Å": "H 1.53, C 1.80, N 2.01, Si 2.22, Si 2.48", "guest_moves_Å": 2.5, "film's_largest_move_Å": 1.1, "lesser_sites_passed": 1}], "film's_bonds_changed_at_the_end": {"broken": {"Si–C": 2}, "made": {"Si–N": 3, "Si–C": 1}}, "lasting_change_in_the_film_eV": -0.54}}}, "doubts": ["Some of these results are doubtful; see the notes after them."], "notes_on_the_results": {"doubts": ["At the lowest site in cell 1, the guest binds to or undoes a flaw of the cell's own (C with 5 bonds), which may hold some of the charge, and may be rarer in a real film.", "At the highest top in cell 2, the state in r²SCAN, r²SCAN+rVV10, PBEsol, HSE06 and DD-PBE0 has a moment of about 2 μB, but the structure was found with 0.", "In cell 2 the single points put the barrier far from the search's own, so an electronic state probably differs.", "At the lowest site in cell 2, the guest binds to or undoes a flaw of the cell's own (N with 4 bonds, Si with 5 bonds), which may hold some of the charge, and may be rarer in a real film."]}, "run_times": ["further relaxations at one charge, in r²SCAN at the searches' cutoff, in our DFT code, 2 runs (133 atoms): 134 to 140 s each on one H100.", "a stretch of the search for hops, in r²SCAN at the searches' cutoff, in our DFT code, 5 runs (133 atoms): 453 to 4,240 s each on one H100.", "searches for saddles and their ends with a learned potential, and not DFT, 4 runs (133 atoms): 202 to 643 s each on one shared H100.", "saddles from proposed paths, in r²SCAN at the searches' cutoff, in our DFT code, 2 runs (133 atoms): 316 to 593 s each on one H100.", "single points in r²SCAN, with the search for lower states, in our DFT code, 8 runs (132 to 133 atoms): 56 to 1,094 s each on 8 vCPUs (AMD EPYC 9755).", "single points in r²SCAN, then r²SCAN+rVV10, then PBEsol, with the search for lower states, in our DFT code, 5 runs (133 atoms): 244 to 499 s each on 8 vCPUs (AMD EPYC 9755).", "single points in HSE06, then DD-PBE0, with the search for lower states, in our DFT code, 5 runs (133 atoms): 31 to 73 s each on one H100.", "relaxations of the film with the guest taken out, in r²SCAN at the searches' cutoff, in our DFT code, 2 runs (132 atoms): 271 to 429 s each on 4 vCPUs (AMD EPYC 9755).", "bands that could complete a lower chain, in r²SCAN at the searches' cutoff, in our DFT code (133 atoms): 59 s on one H100."]}